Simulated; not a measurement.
{"material": "amorphous SiO₂/largely crystalline HfO₂ with an oxide layer of 50% Dy and 50% La, at 3.6×10¹⁴ cations/cm²", "family": "thinner and thicker dipole layers between amorphous silica and largely crystalline hafnia", "design": {"dopant": "La", "codopant": "Dy", "share": 50, "cations": 4}, "added_cations_1e14_per_cm2": {"Dy": 1.81, "La": 1.81}, "method": "Learned potentials made this structure. NEP89 quenched the two films, and PET-MAD relaxed them, and then, with every mass set to 25 u, melted the middle of the stack at 5000 K, held it at 3200 K for 4.5 ps, cooled it to 1400 K in 9 ps and then to 100 K, and relaxed it. r²SCAN in our DFT code at 500 eV (PAW, Γ point, dipole correction) then relaxed it for up to 12 steps, towards 0.12 eV/Å. Atoms tagged 0 stayed where the potentials put them, and those tagged 2 moved as one body. The undoped stacks' and crystalline oxides' values were calculated beforehand in our DFT code, with the same PAW files. A threshold shift is the vacuum step of a blank, which is the same stack with a layer of HfO₂, less this stack's. The learned potential is poor for open 4f shells, so it melted Y in place of Dy, and only the DFT relaxation tells the two apart. There Dy is trivalent, with its 4f electrons held in the core, so their levels are left out of the gap. The blank's layer has as many cations as this one. What HSE06 adds to the blank is taken from a blank with eight. No cell was tested for whether bonds still join the silica to the hafnia.", "check_against_measurements": "At this dose the method failed its check. With La, Al and Y, mean shifts from the blank were 0.165 V off, where predicting no shift gives 0.166, though the three came out in the measured order. From the stack with no layer, which wasn't the check's zero, they were 0.05 V off. The measured values were interpolated or scaled from other doses, and the other elements and quantities are unchecked at this one. Measured with Dy alone, in other stacks: about −0.25 V from a 1 nm cap, of which an unknown share reached the interface (Van Elshocht et al., Journal of Vacuum Science and Technology B 27, 209, 2009). Measured with La alone, in other stacks: −55 mV for each 10¹⁴/cm² (Suarez-Segovia et al., IEEE Electron Device Letters), and −0.35 V from a cap of unknown dose (Sato et al., VLSI Symposium 2008).", "limits": "There is no silicon channel, gate metal or fixed charge, and the layer was put at the interface by hand. The potentials have no explicit long-range electrostatics. PET-MAD's energies favour large dipoles more than r²SCAN's do, so it probably exaggerates differences between layers. The slab's free faces can set its gap. The melt's height is fixed by an assumed volume for each oxide, which the added thickness mostly repeats.", "note": "This is one small glass. Its step scatters from glass to glass by 0.6 to 1.2 V, depending on the layer, so only the mean of many is a prediction. A state's shares are as our DFT code divides it among the atoms, and another division would give other shares.", "caution": "Some of these results are doubtful; see the notes after them.", "zero_of_the_shifts": "The blank only adds HfO₂ to HfO₂, which should shift nothing, yet its vacuum step lies 0.21 ± 0.05 V from that of the stack with no layer, for an unknown cause. So the zero of these shifts is unsure by about that much, and those from the blank were mostly more negative than the measured ones.", "threshold_shift_of_all_cells_V": {"mean": -0.312, "standard_error": 0.072, "cells": 128, "mean_from_the_stack_with_no_layer": -0.099}, "r2SCAN": {"vacuum_step_hafnia_less_silica_eV": -0.692, "slab_gap_eV": 4.365, "highest_filled_state_shares": {"O": 0.94, "Si": 0.01, "Hf": 0.04, "Dy": 0.0, "La": 0.01}, "lowest_empty_state_shares": {"O": 0.5, "Si": 0.04, "Hf": 0.26, "Dy": 0.1, "La": 0.1}, "threshold_shift_V": -0.531, "largest_force_left_eV_per_angstrom": 0.036, "dopants": {"Dy": {"effective_coordination_number": 5.11, "oxygen_bond_angstrom": 2.247, "share_of_its_oxygens_on_Si": 0.22, "share_of_its_oxygens_on_Hf": 0.89}, "La": {"effective_coordination_number": 5.46, "oxygen_bond_angstrom": 2.441, "share_of_its_oxygens_on_Si": 0.64, "share_of_its_oxygens_on_Hf": 0.55}}, "Si_O_Si_bridges": 42, "oxygens_on_one_Si": 12, "O_O_bonds": 0}, "structure_from_the_learned_potentials": {"cell_angstrom": [10.5, 10.5, 28.0], "elements": "O O Si O Si O Si O O O O Si O Si O O Si O O O O O O Si O O O O Si O O O Si Si Si O O Si O O Si O Si O O Si Si O O Si O Si Si O Si Si O O O O O O O O O O O Si O O Si Si Hf O O Hf O Hf Hf O O O O O O Hf O Hf O O O O O Hf Hf O Hf Hf O O Hf Hf O O Hf Hf Hf O O Hf O Hf O O O O O O Hf Hf O O O Hf O Hf O O O O O O O O O O O O Hf O O O Hf Hf Dy O O O O O La Dy La O", "tags": "1110001100010010101011111100111101111010010011000101000010111001101101012222221122122222112122221221112112112121112222121212112111211111211211211111111111", "positions_angstrom": [[6.916, 2.612, 10.26], [3.377, 6.36, 9.491], [0.402, 3.654, 12.709], [10.055, 2.446, 8.985], [4.059, 4.326, 6.035], [10.076, 6.903, 7.827], [9.715, 7.777, 10.357], [7.743, 0.664, 15.035], [9.13, 8.247, 5.948], [6.52, 6.773, 7.79], [8.006, 0.011, 5.88], [3.926, 7.846, 9.99], [5.602, 4.932, 5.969], [1.937, 6.441, 5.727], [0.732, 7.906, 9.712], [5.473, 0.71, 6.618], [8.523, 4.709, 18.241], [7.048, 4.171, 8.022], [2.698, 1.708, 14.404], [9.766, 10.467, 7.733], [8.729, 0.66, 10.282], [5.541, 7.944, 9.848], [3.303, 9.247, 9.318], [3.058, 0.405, 9.328], [4.945, 4.287, 9.716], [7.407, 5.032, 10.659], [3.003, 5.303, 5.189], [2.064, 6.485, 7.352], [0.359, 9.091, 12.93], [8.231, 1.883, 12.609], [2.167, 3.769, 9.547], [9.54, 4.631, 12.632], [3.913, 1.186, 6.462], [8.548, 5.612, 11.696], [6.578, 4.058, 9.635], [3.631, 7.849, 11.552], [0.855, 5.635, 15.42], [9.46, 9.825, 6.243], [9.704, 6.224, 10.738], [7.665, 1.368, 8.075], [1.809, 9.397, 5.985], [8.238, 8.039, 9.659], [6.841, 5.403, 6.967], [6.835, 9.361, 7.994], [9.818, 8.799, 11.659], [1.003, 2.58, 9.847], [6.793, 7.977, 8.849], [0.389, 10.054, 5.459], [3.007, 0.001, 5.752], [3.32, 8.822, 12.794], [3.948, 2.685, 5.743], [3.476, 4.727, 9.11], [1.074, 7.456, 8.188], [0.328, 6.162, 5.422], [9.141, 1.09, 8.749], [9.542, 6.713, 6.3], [4.398, 10.064, 12.795], [3.537, 4.511, 7.516], [4.169, 0.884, 10.398], [6.442, 0.428, 11.59], [0.425, 2.848, 11.312], [3.166, 1.264, 7.907], [1.465, 8.93, 7.547], [4.723, 2.279, 12.559], [1.896, 4.246, 12.905], [2.218, 7.992, 5.223], [10.154, 10.249, 13.804], [7.643, 1.511, 11.178], [8.254, 5.712, 6.187], [1.641, 1.059, 9.827], [6.946, 0.243, 7.124], [4.858, 0.846, 11.86], [9.765, 8.767, 22.374], [2.761, 2.27, 20.805], [8.01, 4.674, 22.8], [8.014, 0.86, 21.285], [9.76, 2.272, 20.802], [4.512, 0.86, 21.288], [2.842, 7.678, 18.751], [8.007, 1.033, 19.144], [2.762, 7.518, 20.788], [1.013, 9.912, 22.806], [1.035, 6.498, 19.124], [8.016, 9.916, 22.806], [9.764, 4.99, 20.986], [6.264, 8.769, 22.378], [6.262, 10.245, 20.996], [1.015, 6.106, 21.268], [9.769, 2.071, 16.416], [10.011, 3.996, 18.565], [4.51, 9.915, 22.811], [4.392, 1.046, 19.131], [9.768, 7.518, 20.786], [2.764, 3.523, 22.386], [6.263, 3.526, 22.381], [8.011, 2.23, 22.757], [2.811, 2.451, 18.67], [9.762, 3.524, 22.384], [9.765, 10.244, 20.99], [1.495, 9.136, 18.881], [4.263, 5.052, 17.081], [8.662, 2.441, 14.584], [4.514, 2.228, 22.762], [4.422, 6.226, 19.163], [6.224, 7.31, 18.551], [1.013, 0.859, 21.284], [0.712, 5.427, 17.377], [2.799, 6.631, 16.97], [1.013, 7.47, 22.744], [10.181, 8.478, 18.587], [1.014, 4.668, 22.802], [1.762, 7.562, 15.353], [1.859, 9.504, 12.497], [6.162, 0.556, 17.185], [6.263, 4.991, 20.98], [8.016, 7.476, 22.739], [6.258, 2.271, 20.801], [2.765, 4.988, 20.988], [7.892, 9.987, 16.743], [8.014, 6.109, 21.266], [0.366, 7.756, 13.848], [4.515, 4.672, 22.802], [7.853, 5.882, 19.164], [2.763, 8.767, 22.376], [2.292, 4.193, 17.808], [9.713, 1.918, 18.434], [1.009, 2.225, 22.758], [5.925, 6.172, 16.998], [1.009, 1.483, 19.15], [4.763, 3.387, 18.139], [6.265, 7.521, 20.787], [4.598, 8.639, 18.21], [7.947, 6.716, 12.694], [7.871, 4.117, 14.862], [7.609, 3.396, 18.087], [9.103, 5.544, 17.005], [4.517, 7.475, 22.739], [2.607, 1.431, 17.04], [6.201, 2.004, 18.633], [2.763, 10.243, 20.992], [4.132, 4.335, 15.27], [7.837, 8.515, 18.226], [4.514, 6.107, 21.267], [3.44, 3.292, 13.751], [4.005, 10.356, 16.985], [3.314, 7.896, 14.093], [2.173, 9.463, 15.954], [7.824, 8.557, 15.358], [9.752, 10.229, 17.561], [0.203, 7.595, 16.923], [7.832, 9.598, 13.346], [1.048, 0.892, 15.438], [8.894, 6.202, 14.826], [0.083, 2.686, 13.973]]}, "structure_after_r2SCAN": {"cell_angstrom": [10.5, 10.5, 28.0], "elements": "O O Si O Si O Si O O O O Si O Si O O Si O O O O O O Si O O O O Si O O O Si Si Si O O Si O O Si O Si O O Si Si O O Si O Si Si O Si Si O O O O O O O O O O O Si O O Si Si Hf O O Hf O Hf Hf O O O O O O Hf O Hf O O O O O Hf Hf O Hf Hf O O Hf Hf O O Hf Hf Hf O O Hf O Hf O O O O O O Hf Hf O O O Hf O Hf O O O O O O O O O O O O Hf O O O Hf Hf Dy O O O O O La Dy La O", "tags": "1110001100010010101011111100111101111010010011000101000010111001101101012222221122122222112122221221112112112121112222121212112111211111211211211111111111", "positions_angstrom": [[6.817, 2.53, 10.238], [3.375, 6.331, 9.481], [0.24, 3.508, 12.769], [10.055, 2.446, 8.985], [4.059, 4.326, 6.035], [10.076, 6.903, 7.827], [9.693, 7.693, 10.319], [7.459, 0.42, 14.972], [9.13, 8.247, 5.948], [6.52, 6.773, 7.79], [8.006, 0.011, 5.88], [3.914, 7.814, 10.006], [5.602, 4.932, 5.969], [1.937, 6.441, 5.727], [0.728, 7.853, 9.72], [5.473, 0.71, 6.618], [8.001, 4.425, 18.194], [7.048, 4.171, 8.022], [2.453, 1.361, 14.415], [9.766, 10.467, 7.733], [8.679, 0.624, 10.256], [5.533, 7.938, 9.853], [3.286, 9.217, 9.332], [3.02, 0.38, 9.325], [4.916, 4.238, 9.702], [7.375, 4.954, 10.623], [3.003, 5.303, 5.189], [2.064, 6.485, 7.352], [0.21, 8.953, 12.898], [8.075, 1.763, 12.58], [2.142, 3.745, 9.56], [9.425, 4.536, 12.61], [3.913, 1.186, 6.462], [8.506, 5.54, 11.648], [6.54, 3.992, 9.614], [3.578, 7.753, 11.565], [0.388, 5.399, 15.377], [9.46, 9.825, 6.243], [9.679, 6.14, 10.701], [7.665, 1.368, 8.075], [1.809, 9.397, 5.985], [8.234, 7.983, 9.617], [6.841, 5.403, 6.967], [6.835, 9.361, 7.994], [9.718, 8.722, 11.597], [0.981, 2.553, 9.871], [6.793, 7.977, 8.849], [0.389, 10.054, 5.459], [3.007, 0.001, 5.752], [3.167, 8.683, 12.819], [3.948, 2.685, 5.743], [3.454, 4.699, 9.114], [1.074, 7.456, 8.188], [0.328, 6.162, 5.422], [9.141, 1.09, 8.749], [9.542, 6.713, 6.3], [4.289, 9.903, 12.799], [3.537, 4.511, 7.516], [4.079, 0.859, 10.441], [6.337, 0.291, 11.528], [0.377, 2.764, 11.334], [3.166, 1.264, 7.907], [1.465, 8.93, 7.547], [4.637, 2.082, 12.686], [1.74, 4.047, 13.052], [2.218, 7.992, 5.223], [9.952, 10.07, 13.777], [7.53, 1.403, 11.139], [8.254, 5.712, 6.187], [1.593, 1.023, 9.794], [6.946, 0.243, 7.124], [4.766, 0.7, 11.896], [9.217, 8.436, 22.351], [2.214, 1.938, 20.782], [7.462, 4.342, 22.777], [7.466, 0.528, 21.262], [9.212, 1.941, 20.779], [3.964, 0.528, 21.265], [2.291, 7.411, 18.744], [7.479, 0.754, 19.124], [2.214, 7.186, 20.765], [0.465, 9.58, 22.783], [0.491, 6.198, 19.077], [7.468, 9.585, 22.783], [9.216, 4.659, 20.963], [5.716, 8.437, 22.355], [5.714, 9.913, 20.973], [0.467, 5.774, 21.245], [9.44, 1.836, 16.402], [9.475, 3.7, 18.53], [3.962, 9.584, 22.788], [3.892, 0.713, 19.09], [9.22, 7.187, 20.763], [2.216, 3.192, 22.363], [5.715, 3.195, 22.358], [7.463, 1.899, 22.734], [2.31, 2.149, 18.676], [9.214, 3.193, 22.361], [9.217, 9.913, 20.967], [0.915, 8.832, 18.912], [3.771, 4.762, 17.189], [8.39, 2.219, 14.573], [3.967, 1.897, 22.739], [3.871, 5.933, 19.153], [5.697, 7.042, 18.554], [0.465, 0.527, 21.261], [0.228, 5.128, 17.338], [2.312, 6.329, 16.97], [0.465, 7.138, 22.721], [9.645, 8.153, 18.51], [0.466, 4.336, 22.779], [1.425, 7.313, 15.324], [1.715, 9.361, 12.479], [5.688, 0.307, 17.092], [5.715, 4.66, 20.957], [7.468, 7.144, 22.716], [5.71, 1.939, 20.778], [2.217, 4.657, 20.965], [7.407, 9.717, 16.662], [7.466, 5.777, 21.243], [0.154, 7.584, 13.763], [3.967, 4.341, 22.779], [7.303, 5.567, 19.142], [2.215, 8.435, 22.353], [1.774, 3.88, 17.803], [9.219, 1.614, 18.416], [0.461, 1.894, 22.736], [5.408, 5.899, 17.022], [0.49, 1.172, 19.13], [4.236, 3.115, 18.272], [5.717, 7.19, 20.764], [4.058, 8.35, 18.22], [7.858, 6.666, 12.598], [7.595, 3.9, 14.794], [7.073, 3.119, 17.997], [8.621, 5.334, 17.024], [3.969, 7.143, 22.716], [2.152, 1.144, 17.047], [5.7, 1.71, 18.613], [2.215, 9.911, 20.969], [3.789, 3.959, 15.412], [7.295, 8.223, 18.134], [3.966, 5.776, 21.244], [3.225, 2.966, 13.841], [3.566, 10.081, 16.969], [3.07, 7.776, 14.133], [1.733, 9.174, 15.988], [7.444, 8.307, 15.252], [9.215, 9.956, 17.541], [-0.236, 7.347, 16.842], [7.642, 9.345, 13.254], [0.701, 0.668, 15.426], [8.542, 5.999, 14.814], [-0.174, 2.504, 13.974]]}, "notes_on_the_results": {"known_limit": "Where our DFT code holds a lanthanide's 4f shell in the core, it uses pslibrary's PAW files with an added f projector. That projector was set by agreement with VASP, so a repeat in VASP isn't wholly independent. "}, "run_times": ["melt and quench of 2 cells with the learned potential PET-MAD, 64 runs (154 atoms): 1,974 to 5,751 s each on 4 vCPUs (AMD EPYC, Intel Xeon).", "r²SCAN relaxation in our DFT code, 128 runs (154 atoms): 101 to 719 s each on 16 vCPUs (AMD EPYC, Intel Xeon).", "HSE06 single point in our DFT code, 4 runs (154 atoms): 476 to 935 s each on 16 vCPUs (AMD EPYC, Intel Xeon)."]}